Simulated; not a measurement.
{"formula": "Sr8As5Br", "space_group": "I-4", "property": "spin–orbit splittings at the band edges", "method": {"name": "r²SCAN with spin–orbit coupling", "program": "dft", "known_error": "In our tests on 11 semiconductors with no atom heavier than tellurium, r²SCAN's split-off energies were typically 5% under the measured ones (in Carrier and Wei, arXiv:cond-mat/0403409), while its gaps are usually too narrow, and its spin splittings have had only one test against measurement (Sakano et al., arXiv:1205.3005)."}, "notes": ["The bands, and so the gap, were made self-consistent with spin–orbit coupling, with no atom moved.", "The remaining notes are on the crystal's structure and ground state.", "The gap in r²SCAN+rVV10 is typically 20 to 30% too narrow, by our tests."], "values": {"r²SCAN_gap_without_the_coupling_eV": 1.71, "r²SCAN_gap_with_the_coupling_eV": 1.63, "valence_top_at": "Γ", "conduction_bottom_at": "Γ", "valence_split_off_energy_eV": 0.22, "valence_spin_splitting_meV": 0, "valence_spin_splitting_coefficient_α_eV_Å": "under 0.05", "conduction_spin_splitting_meV": 0, "conduction_spin_splitting_coefficient_α_eV_Å": "under 0.05"}, "structure": {"cell": {"a": 9.457, "c": 9.433}, "sites": [["Sr", "8g", 0.0702, 0.3109, 0.9312], ["Sr", "8g", 0.0726, 0.17, 0.3067], ["As", "2a", 0, 0, 0], ["As", "8g", 0.1323, 0.2484, 0.6194], ["Br", "2c", 0, 0.5, 0.25]], "relaxed_in": "r²SCAN+rVV10", "starting_structure": "a calculated one, made by putting other elements into a structure from the Materials Project or the Crystallography Open Database and relaxing it with the learned potential PET-OMat"}, "ground_state": {"method": "r²SCAN+rVV10", "program": "dft", "energy_above_hull_meV_per_atom": 0, "magnetic_order": "none"}, "notes_on_the_results": {"notes": ["Without the coupling, the valence edge at Γ has three levels within 114 meV. With it, the second pair of levels there lies 61 meV lower than the first, and the third 277 meV lower. That fits one threefold level which the crystal field has split, with a split-off energy of 225 meV, though the levels' orbitals weren't examined.", "Without the coupling, the conduction edge isn't a threefold level that lies clear of the other bands, so it gets no split-off energy.", "Spins at the valence edge: the band's two branches lie within 1 meV of each other. Near Γ they have no splitting that is linear in k, or one with a coefficient under 0.05 eV Å. The fit gives about 0.010, which is too small to be resolved here.", "Spins at the conduction edge: the band's two branches lie within 1 meV of each other. Near Γ they have no splitting that is linear in k, or one with a coefficient under 0.05 eV Å. The fit gives about 0.005, which is too small to be resolved here."]}, "run_times": {"this_property": ["r²SCAN single point, 2 runs (14 atoms): 11 s (3×3×3 k-mesh) and 23 s (96 k-points) on 4 vCPUs (Intel Xeon).", "r²SCAN single point with band energies, 2 runs (14 atoms, 3×3×3 k-mesh): 15 s (bands at 3 k-points) and 40 s (bands at 34 k-points) on 4 vCPUs (Intel Xeon).", "r²SCAN+SOC single point with band energies (14 atoms, 3×3×3 k-mesh, with a search for the band edges over many further k-points): 1.7 min on 16 vCPUs (Intel Xeon).", "Together these used 33 vCPU-minutes."]}}